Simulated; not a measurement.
{"formula": "Pd3PtSn", "space_group": "Pnma", "property": "orbital make-up of the electronic states", "method": {"name": "r²SCAN, with Löwdin's projections of the states", "program": "our DFT code", "known_error": "In our tests on 61 crystals, our DFT code and VASP agreed within 0.05 eV on a centre and 1 point on a share nine times in ten, but another choice of orbitals often changes a share by 10 to 60% of itself, and typically moves a centre by 0.1 eV, or by 0.3 for an early metal's d and 0.7 for a metal's p."}, "notes": ["Our DFT code projects the states on free atoms' orbitals, made orthogonal by Löwdin's method, and our own script averages over energy, so counts and shares are approximate.", "A shell's centre is the mean energy of the middle 80% of its filled states, over all its element's atoms, and its marks are the means around their 10% and 90% points. Its count includes its share of the bonds, so a formally empty shell has one too.", "Energies are from the Fermi level, and states are counted down to −12 eV, or −17 for Sn 5s and Sn 5p. A shell may have gaps between its marks, so its centre is a mean and needn't be a level. Weight in a distant band can pull a mark far out, and the centre too.", "Densities of states are of both spins, and are converged to about 5%, except beside narrow peaks and in dips. Those at the Fermi level are averaged over about 0.1 eV, so beside a steep edge they take in its tail.", "The rest of the states lies in shells that aren't named, such as most elements' outer s, or in no orbital, as between the atoms. Most metals' empty p shells aren't projected on, so their neighbours' counts and shares take in part of that weight.", "These states are calculated without spin–orbit coupling, which would split Pt 5d and Sn 5p."], "structure": {"cell": {"a": 5.633, "b": 4.026, "c": 13.973}, "sites": [["Pd", "4c", 0.1225, 0.25, 0.151], ["Pd", "4c", 0.1287, 0.25, 0.5522], ["Pd", "4c", 0.1321, 0.25, 0.7514], ["Pt", "4c", 0.1258, 0.25, 0.9509], ["Sn", "4c", 0.1246, 0.25, 0.3531]], "relaxed_in": "r²SCAN", "starting_structure": "a calculated one from the Alexandria database"}, "values": {"filled_shells": {"Pd 4d": {"electrons_per_atom": 9.3, "centre_eV": -2.8, "lower_mark_eV": -4.9, "upper_mark_eV": -0.9}, "Pt 5d": {"electrons_per_atom": 9.1, "centre_eV": -2.89, "lower_mark_eV": -5.1, "upper_mark_eV": -0.6}, "Sn 5s": {"electrons_per_atom": 1.4, "centre_eV": -8.11, "lower_mark_eV": -9.7, "upper_mark_eV": -1.7}, "Sn 5p": {"electrons_per_atom": 2.4, "centre_eV": -4.39, "lower_mark_eV": -6.2, "upper_mark_eV": -1.5}}, "states_at_the_fermi_level_per_eV_per_atom": 0.38, "mean_states_per_eV_per_atom_in_ranges_from_the_fermi_level": {"−1.5 to 0 eV": 1.2, "−0.3 to 0 eV": 0.66, "0 to 0.3 eV": 0.32, "0 to 1.5 eV": 0.35}, "shares_at_the_fermi_level_percent": {"Pd 4d": 47, "Pt 5d": 29, "Sn 5p": 10, "Sn 5s": 4, "the rest": 10}, "states_at_the_fermi_level_per_eV_per_atom_of_its_element": {"Pd 4d": 0.3, "Pt 5d": 0.55, "Sn 5s": 0.081, "Sn 5p": 0.2}}, "ground_state": {"method": "r²SCAN", "program": "our DFT code", "energy_above_hull_meV_per_atom": 15, "magnetic_order": "none"}, "notes_on_the_results": {"notes": ["Within 1.5 eV of the Fermi level the density of states, per eV and atom and averaged over about 0.1 eV, is highest (1.71) at the lower end of that range. Within 1.5 eV of the Fermi level it is lowest (0.29) at +0.20 eV."]}, "run_times": {"this_property": ["Our DFT code, r²SCAN single point with density of states (20 atoms, 189 k-points, 960-point k-mesh for the density of states): 2.2 min on 16 vCPUs (Intel Xeon)."]}}